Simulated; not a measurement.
{"formula": "Tm", "space_group": "P6_3/mmc", "property": "relaxed structure and ground state", "method": {"name": "B3LYP", "program": "our DFT code", "in_general": "The crystal is relaxed with density functional theory in our DFT code, a plane-wave PAW code, using B3LYP, a hybrid functional that was fitted to molecules, with a fifth of exact exchange, with spin. DFT starts from a learned potential's guess (PET-MAD or PET-OMat) where that lies near the starting structure, and from the starting structure too where the guess goes far. A few collinear magnetic orders are tried wherever a moment survives, and the relaxation keeps the starting symmetry unless such an order lowers it. All this is at 0 K, for perfectly ordered crystals, without zero-point energy, spin–orbit coupling, a Hubbard U or long-range dispersion forces. Here r²SCAN relaxes each crystal first and searches its magnetic orders. B3LYP then relaxes it again on a coarser k-mesh, and its energy is corrected to the usual mesh by the change that r²SCAN shows between the two. In HSE06, where we tested it, that leaves an error of about 2 meV per atom in an insulator, and up to 20 in a metal. Where both functionals give a crystal no moments and a gap of over 0.15 eV, and r²SCAN shows that the coarser mesh displaces its structure, that is corrected in the same way.", "caveats": ["Holding 4f in the core can leave false steps in formation energy against La and Lu, which keep it in the valence. We haven't measured them in B3LYP. A frozen 4f shell overstates the lanthanides' contraction. In our r²SCAN tests against measured cells, insulators' volumes were typically 2% too large with Pr or Nd and 1 to 2% too small with Dy to Tm, against 0.5% too large with Y, La or Lu.", "Our PAW files hold the 4f electrons of Tm in the core, as those of a trivalent ion, so its 4f moments and levels are left out unless a method treats that shell by name."]}, "notes": ["Tm is calculated as trivalent, with its 4f electrons held in the core, so their moment and levels are left out. Its PAW file is pslibrary's, regenerated by Quantum ESPRESSO 7.5's atomic code with an added f projector that was set by agreement with VASP.", "Holding 4f in the core can leave false steps in formation energy against La and Lu, which keep it in the valence. We haven't measured them in B3LYP. A frozen 4f shell overstates the lanthanides' contraction. In our r²SCAN tests against measured cells, insulators' volumes were typically 2% too large with Pr or Nd and 1 to 2% too small with Dy to Tm, against 0.5% too large with Y, La or Lu.", "B3LYP began from r²SCAN's result, and ran on a coarser k-mesh. Its energy is corrected to the usual mesh by the change that r²SCAN shows between the two, which in a metal leaves it uncertain by 5 to 20 meV per atom."], "caution": "Some of these results are doubtful; see the notes after them.", "structure": {"cell": {"a": 3.567, "c": 5.694}, "sites": [["Tm", "2c", "1/3", "2/3", 0.25]], "relaxed_in": "B3LYP", "starting_structure": "a measured one from the Crystallography Open Database", "before_relaxation": {"space_group": "P6_3/mmc", "cell": {"a": 3.543, "c": 5.571}, "sites": [["Tm", "2c", "1/3", "2/3", 0.25]]}}, "values": {"volume_Å3_per_atom": 31.37, "density_g_per_cm3": 8.94, "band_gap_eV": 0.0, "magnetic_order_without_4f_moments": "ferromagnetic", "net_spin_moment_without_4f_moments_μB_per_formula_unit": 0.59, "largest_atomic_spin_moment_without_4f_moments_μB": 0.33}, "measured": ["Measured at an unlisted temperature: a = 3.543 Å and c = 5.571 Å (Harris and Raynor, Journal of the Less-Common Metals 17, 336, 1969; COD 1540058). The relaxed volume is 3.6% larger."], "notes_on_the_results": {"notes": ["Relaxed Tm: space group P6_3/mmc, 2 atoms in the primitive cell, 31.37 Å³ per atom, 8.94 g/cm³", "Neighbours: Tm has 12 Tm (6 at 3.51 and 6 at 3.57 Å) [anticuboctahedron].", "Formation energy: not given.", "Magnetism: undecided, since its best parallel and opposed orders are too close to rank. The results here are for the one that is ferromagnetic, with a net moment of 0.59 μB per formula unit (μ₀M = 0.217 T). The moments within atomic spheres, whose radii are about 0.4 of each atom's shortest bond and so grow with it, are Tm 0.33 μB. Tm's 4f moment is left out, since its 4f electrons are held in the core. r²SCAN searched the magnetic orders from seven collinear starts, and its best with opposed spins was then relaxed in B3LYP too. In B3LYP that lies 11.9 meV per Tm above parallel spins, give or take 20 on these k-meshes, which is too little to rank them. In r²SCAN itself, the best order with opposed spins lies 8.6 meV per Tm above parallel spins.", "The d or f electrons can settle in several states. Started with a U on them, they end 26 meV per atom lower than from the usual start, which can lose such weak moments, before B3LYP moves any atom, and that state is given. The U with which the electrons were started isn't in the result. In a magnetic alloy or element, B3LYP has several states of the d orbitals, and one of lower symmetry may lie below this one. In our tests in HSE06 one did in four of eight such metals, by 0.04 to 0.21 eV per atom. Opposed spins can themselves lower the symmetry and reach such a state, so the difference between the two orders may be off by as much.", "r²SCAN had relaxed the crystal to 30.49 Å³ per atom.", "Band gap (B3LYP): none, so it is a metal."], "on_the_method": {"caveats": ["The U with which the electrons were started isn't in the result. In a magnetic alloy or element, B3LYP has several states of the d orbitals, and one of lower symmetry may lie below this one. In our tests in HSE06 one did in four of eight such metals, by 0.04 to 0.21 eV per atom. Opposed spins can themselves lower the symmetry and reach such a state, so the difference between the two orders may be off by as much."]}}, "run_times": {"this_calculation": ["Our DFT code, r²SCAN single point, 14 runs: from 2 s (2 atoms, 1,152 k-points, light settings) to 2.2 min (4 atoms, 576 k-points, spin-polarised, light settings) on 4 vCPUs, summing to 9.8 min.", "Our DFT code, r²SCAN single point (4 atoms, 1,800 k-points, spin-polarised): 19 s on 16 vCPUs (Intel Xeon).", "Our DFT code, r²SCAN relaxation, 4 runs (2 atoms): from 13 s (4,332 k-points, 3 steps) to 34 s (1,764 k-points, 6 steps) on 4 vCPUs, summing to 92 s.", "Our DFT code, r²SCAN relaxation, 5 runs (spin-polarised): from 9 s (2 atoms, 4,332 k-points, 2 steps) to 40 s (4 atoms, 2,166 k-points, 6 steps) on 16 vCPUs (AMD EPYC), summing to 95 s.", "Our DFT code, B3LYP single point, 3 runs (spin-polarised): from 3.5 min (2 atoms, 968 k-points) to 18 min (4 atoms, 484 k-points) on 16 vCPUs (Intel Xeon), summing to 25 min.", "Our DFT code, B3LYP single point (2 atoms, 968 k-points, spin-polarised): 3.1 min on 16 vCPUs (Intel Xeon).", "Our DFT code, B3LYP relaxation (2 atoms, 968 k-points, spin-polarised, 4 steps): 19 min on 16 vCPUs (Intel Xeon).", "Our DFT code, r²SCAN single point, 2 runs (2 atoms, spin-polarised): 21 s (968 k-points) and 35 s (4,332 k-points) on 16 vCPUs (Intel Xeon).", "Our DFT code, B3LYP relaxation (4 atoms, 484 k-points, spin-polarised, 4 steps): 22 min on 16 vCPUs (Intel Xeon).", "Together these used 20 vCPU-hours."]}}